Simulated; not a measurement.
{"formula": "Ga3AlO6", "space_group": "R-3", "property": "point defect", "of": {"defect": "N on O's site", "site": ["O", "18f", 0.001, 0.2994, 0.3759]}, "method": {"name": "HSE06 supercell at one k-point, with the atoms relaxed from where r²SCAN left them after a search in PBEsol, and corrected for its size, with r²SCAN's changes of energy in a larger supercell of 220 atoms", "program": "VASP 6.6.1, with our DFT code for the band gap and the permittivities, and pydefect 0.10.1 for the correction", "known_error": "Only two deep acceptors' levels were checked, which were 0.06 and 0.13 eV deeper than measured; those tests had no larger supercell and no relaxation in the hybrid."}, "notes": ["The remaining notes are on the crystal's structure and ground state.", "The gap in r²SCAN is typically 20 to 30% too narrow, by our tests."], "caution": "Some of these results are doubtful; see the notes after them.", "structure": {"cell": {"a": 4.929, "c": 26.675}, "sites": [["Ga", "6c", 0, 0, 0.0737], ["Ga", "6c", 0, 0, 0.1784], ["Ga", "6c", 0, 0, 0.3213], ["Al", "6c", 0, 0, 0.4258], ["O", "18f", 0.001, 0.2994, 0.3759], ["O", "18f", 0.0109, 0.6955, 0.1246]], "relaxed_in": "r²SCAN", "starting_structure": "an ordered model of a disordered alloy, made by putting other elements into a structure from the Materials Project or the Crystallography Open Database and relaxing it with the learned potential PET-OMat"}, "values": {"host_band_gap_eV": 5.29, "stable_charges": [3, 1, 0, -1], "further_charges_may_be_stable": true, "transition_levels": [{"charges": "+3/+1", "above_valence_band_eV": 1.32, "below_conduction_band_eV": 3.97}, {"charges": "+1/0", "above_valence_band_eV": 1.63, "below_conduction_band_eV": 3.65}, {"charges": "0/-1", "above_valence_band_eV": 2.26, "below_conduction_band_eV": 3.03}], "capture_of_a_carrier": {"charge_before": 0, "captures": "electron", "zero_phonon_line_eV": 3.03, "relaxation_energy_eV": 1.45, "mean_phonon_energy_meV": 63, "huang_rhys_factor": 23.1, "classical_barrier_to_nonradiative_capture_eV": 0.43, "emission_peak_if_radiative_eV": 1.58, "emission_width_at_300_K_eV": 0.78}}, "ground_state": {"method": "r²SCAN", "program": "our DFT code", "energy_above_hull_meV_per_atom": 21, "magnetic_order": "none"}, "notes_on_the_results": {"notes": ["Charges from +3 to −1 were calculated, in a supercell of 80 atoms whose images lie 9.9 Å apart. There, at one mean-value k-point, away from Γ, VASP relaxed 92 defect structures with PBEsol, and then, with r²SCAN, the best at each charge that the defect held. A relaxation stops, often at its first step in the second functional, once it is predicted to gain under 4 meV more in the first or 8 meV in the second, and that gain is counted. One that runs out of steps may have up to 50 meV left. The size correction (after Kumagai and Oba) uses a static permittivity of 11.5 to 16.3 by axis. Each of two sites of O had its own search through the charges. The numbers here are for the site O1, on which the defect costs least in r²SCAN, to within 0.05 eV, at a charge of 0.", "VASP then relaxed the perfect cell and five of the defect's structures in HSE06, on the same lattice. The perfect cell's atoms hardly moved. The valence-band top is the perfect cell's highest level, moved by r²SCAN's step from its k-point to the true top. The gap of 5.29 eV is HSE06's by our DFT code on r²SCAN's structure, plus the 0.01 eV by which relaxing widened it at the cell's k-point.", "With r²SCAN, VASP also relaxed the states that are stable or nearly so in a larger supercell, of 220 atoms whose images lie 13.0 Å apart, and corrected them likewise. That changed their energies by +0.15 eV at +3, +0.09 eV at +2, +0.04 eV at +1, −0.01 eV at 0 and 0.00 eV at −1. HSE06 wasn't run in that cell, and its energies at those charges are given the same changes.", "As the Fermi level rises through the gap, the defect's charge goes from +3 to +1, then 0, then −1. (+3/+1) lies 1.32 eV above the valence-band top and 3.97 eV below the conduction-band bottom. It takes more than one electron at once, but there the charge +2 lies 0.03 eV higher, so near that a negative U isn't shown. (+1/0) lies 1.63 eV above the valence-band top and 3.65 eV below the conduction-band bottom. (0/−1) lies 2.26 eV above the valence-band top and 3.03 eV below the conduction-band bottom.", "Counting from the valence-band top, the study from r²SCAN's energies, in HSE06's gap of 5.28 eV on r²SCAN's structure, has (+3/+2) at 1.09 eV; (+2/+1) at 1.33 eV; (+1/0) at 1.41 eV; (0/−1) at 2.37 eV.", "At a charge of −1, it has 3 Ga at 1.86 to 1.95 Å and 1 Al at 1.93 Å, where O had 3 Ga at 1.91 to 2.07 Å and 1 Al at 1.99 Å. At a charge of 0, with one unpaired electron and 76% of the atoms' spin on one N, it has 3 Ga at 1.92 to 2.14 Å and 1 Al at 2.05 Å, where O had 3 Ga at 1.91 to 2.07 Å and 1 Al at 1.99 Å. At a charge of +1, it has 1 O at 1.58 Å, 2 Ga at 1.93 to 1.99 Å and 1 Al at 1.99 Å, where O had 3 Ga at 1.91 to 2.07 Å and 1 Al at 1.99 Å (of which 1 Ga is now 2.39 Å away), and lies 0.4 Å off the site, and one O atom has moved 0.8 Å towards the defect's site. At a charge of +3, it has 2 O at 1.44 to 1.47 Å and 2 Ga at 2.07 Å, where O had 3 Ga at 1.91 to 2.07 Å and 1 Al at 1.99 Å (of which 1 Ga is now 3.36 Å away and 1 Al is now 2.42 Å away), and lies 1.2 Å off the site, and one O atom has moved 0.8 Å towards the defect's site.", "The defect's own relaxation in HSE06 gained 0.03 eV at +3, 0.03 eV at +2, 0.02 eV at +1, 0.01 eV at 0 and 0.01 eV at −1.", "At a charge of 0 the defect can capture an electron from the conduction-band bottom, which frees 3.03 eV. The atoms then move, by 2.2 amu^½ Å in mass-weighted distance, and give 1.45 eV to phonons, so the emission peaks at 1.58 eV. Of that relaxation, 0.42 eV is the correction for the cell's size, mostly for the ions' polarisation beyond it. The motion and its forces are only those within the cell. By the forces that set off that motion, the phonons' mean energy is 63 meV, and so the Huang–Rhys factor is 23. That makes the band 0.71 eV wide at half its height in the cold, and 0.78 eV at 300 K. The two states' parabolas cross 0.43 eV up, which is the classical barrier to capture without light. Any error in HSE06's gap passes into these energies. Stiff modes rule the phonons' mean energy, so the Huang–Rhys factor is a lower bound. In our one test, HSE06 put the emission of C in GaN 0.6 eV too low.", "The levels on the other site are only for information, and are from r²SCAN's energies in the first supercell, counted from HSE06's valence-band top. On O2 it costs 0.16 eV more in mid-gap, and has (+3/+2) at 1.17 eV; (+2/+1) at 1.38 eV; (+1/0) at 1.43 eV; (0/−1) at 2.56 eV.", "No charge more positive than +3 was calculated, though it may reach one, so a level may be missing. Only the nearest neighbours are listed, so longer bonds may be left out. An element's sites are numbered in the order in which the structure lists them.", "HSE06 often makes so wide a gap too narrow, by a few tenths of an eV or, in the widest, by over 2 eV, so levels may lie further from one edge or both than is given, and one just inside the true gap may be missed."]}, "run_times": {"this_property": ["Our DFT code, r²SCAN single point (20 atoms, 50 k-points): 4 s on 4 vCPUs (AMD EPYC).", "Our DFT code, HSE06 single point with band energies (20 atoms, 32 k-points, bands at 2 k-points): 32 s on 16 vCPUs (AMD EPYC).", "Our DFT code, r²SCAN single point with band energies (20 atoms, 108 k-points, bands at 4 k-points): 10 s on 4 vCPUs (AMD EPYC).", "Our DFT code, r²SCAN DFPT Γ-point phonons, permittivity and Born charges with their ground state (20 atoms, 50 k-points, further k-points of its own for the field's response): 22 s on 16 vCPUs (AMD EPYC).", "pydefect, finite-size charge corrections, 105 runs: 2 to 4 s each on 4 vCPUs, summing to 3.9 min.", "Its runs, timed or not, include those on the perfect crystal, and the semilocal search for the defect's structures."]}}